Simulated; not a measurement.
{"material": "amorphous SiO₂/largely crystalline HfO₂ with an oxide layer of 75% Ce and 25% Ac", "family": "dipole layers between amorphous silica and largely crystalline hafnia", "design": {"dopant": "Ac", "codopant": "Ce", "share": 75}, "added_cations_1e14_per_cm2": {"Ac": 1.81, "Ce": 5.44}, "method": "Learned potentials made this structure. NEP89 quenched the two films, and PET-MAD relaxed them, and then, with every mass set to 25 u, melted the middle of the stack at 5000 K, held it at 3200 K for 4.5 ps, cooled it to 1400 K in 9 ps and then to 100 K, and relaxed it. r²SCAN at 500 eV (PAW, Γ point, dipole correction) then relaxed it for up to 12 steps, towards 0.12 eV/Å. Atoms tagged 0 stayed where the potentials put them, and those tagged 2 moved as one body. The undoped stacks' and crystalline oxides' values were calculated beforehand in the DFT code, with the same PAW files. A threshold shift is the vacuum step of a blank, which is the same stack with a layer of HfO₂, less this stack's.", "check_against_measurements": "This method missed its check: for six elements, differences between mean shifts were 0.32 V off, where 0.25 was allowed and predicting no change gives 0.44. That supports a large change's direction, and not its size. The other quantities are unchecked. No measured shift was compared for Ac. No measured shift was compared for Ce.", "limits": "There is no silicon channel, gate metal or fixed charge, and the layer was put at the interface by hand. The potentials have no explicit long-range electrostatics. PET-MAD's energies favour large dipoles more than r²SCAN's do, so it probably exaggerates differences between layers. The slab's free faces can set its gap. The melt's height is fixed by an assumed volume for each oxide, which the added thickness mostly repeats.", "note": "This is one small glass. Its step scatters from glass to glass by 0.6 to 1.2 V, depending on the layer, so only the mean of many is a prediction. A state's shares are as the DFT code divides it among the atoms, and another division would give other shares.", "zero_of_the_shifts": "The blank only adds HfO₂ to HfO₂, which should shift nothing, yet its vacuum step lies 0.26 ± 0.05 V from that of the stack with no layer, for an unknown cause. So the zero of these shifts is unsure by about that much, and those from the blank were mostly more negative than the measured ones.", "threshold_shift_of_all_cells_V": {"mean": -0.595, "standard_error": 0.069, "cells": 121, "mean_from_the_stack_with_no_layer": -0.328}, "r2SCAN": {"vacuum_step_hafnia_less_silica_eV": 0.536, "slab_gap_eV": 0.509, "highest_filled_state_shares": {"Si": 0.0, "O": 0.95, "Hf": 0.04, "Ce": 0.0, "Ac": 0.0}, "lowest_empty_state_shares": {"Si": 0.0, "O": 0.03, "Hf": 0.0, "Ce": 0.97, "Ac": 0.0}, "threshold_shift_V": -2.368, "largest_force_left_eV_per_angstrom": 0.232, "dopants": {"Ac": {"effective_coordination_number": 7.45, "oxygen_bond_angstrom": 2.581, "share_of_its_oxygens_on_Si": 0.56, "share_of_its_oxygens_on_Hf": 0.56}, "Ce": {"effective_coordination_number": 4.46, "oxygen_bond_angstrom": 2.174, "share_of_its_oxygens_on_Si": 0.62, "share_of_its_oxygens_on_Hf": 0.38}}, "Si_O_Si_bridges": 37, "oxygens_on_one_Si": 23, "O_O_bonds": 0}, "structure_from_the_learned_potentials": {"cell_angstrom": [10.5, 10.5, 30.0], "elements": "Si O O O O Si O Si O O O O O O O O Si O O O O Si Si O Si Si Si Si O O O O O O O O O Si O O O Si Si O O O Si O Si Si Si Si O O Si O O O O O O O Si Si O O Si Si O Si O O Hf O O O Hf O O Hf O Hf Hf Hf O O O Hf Hf Hf O O O O O O O O O O O Hf O Hf Hf O O O Hf Hf O Hf O Hf O O O O O Hf Hf O O O O O Hf O O O O Hf Hf O Hf O O O O O O O Hf Hf O O O O Ce O O Ce O Ce O O O Ce O O Ce O Ac Ce Ac O O", "tags": "11111001100110100000000001110111011111111100100110011011011010110000000121211111112121121212121212212222112111111121222221222111221221112222122211111111111111111111111", "positions_angstrom": [[2.626, 9.651, 11.076], [7.001, 6.429, 16.978], [7.958, 4.961, 13.06], [2.625, 6.444, 12.372], [3.967, 10.417, 10.614], [8.188, 0.898, 7.081], [1.486, 5.811, 5.432], [5.52, 5.783, 10.923], [0.077, 3.83, 11.462], [5.612, 6.841, 7.429], [10.018, 4.666, 8.692], [8.339, 0.044, 13.084], [9.6, 2.573, 16.888], [2.063, 1.444, 8.052], [6.052, 9.612, 20.736], [3.98, 1.221, 6.104], [5.26, 0.381, 6.674], [0.76, 6.857, 7.748], [5.217, 0.581, 8.275], [10.128, 4.132, 6.185], [8.543, 2.496, 7.408], [6.962, 6.324, 8.227], [1.515, 7.2, 6.342], [6.756, 0.891, 6.269], [4.861, 9.972, 9.383], [6.368, 7.866, 16.452], [10.248, 2.243, 11.275], [1.367, 8.853, 15.99], [9.312, 0.175, 6.107], [4.145, 6.243, 10.179], [2.396, 8.158, 10.528], [3.521, 0.947, 15.489], [3.102, 7.544, 6.555], [2.309, 9.741, 12.625], [2.792, 4.129, 13.622], [7.345, 3.765, 15.792], [6.283, 9.467, 10.049], [10.112, 3.094, 15.425], [1.437, 10.359, 10.261], [10.456, 1.737, 9.691], [6.572, 5.478, 9.623], [8.939, 9.135, 15.926], [1.259, 4.335, 6.146], [4.125, 8.691, 8.69], [1.526, 5.766, 10.024], [7.865, 5.227, 7.362], [2.407, 1.551, 6.422], [6.334, 6.895, 11.74], [6.253, 2.777, 15.074], [0.943, 5.465, 8.569], [9.067, 4.085, 7.441], [7.808, 9.162, 9.459], [8.744, 7.821, 19.022], [0.387, 9.993, 7.971], [2.699, 6.615, 10.795], [10.259, 6.589, 12.567], [1.448, 0.438, 5.726], [8.767, 8.984, 10.72], [5.046, 4.537, 11.873], [7.754, 7.709, 8.66], [0.545, 1.311, 12.321], [8.077, 10.421, 8.426], [8.285, 1.653, 13.204], [4.288, 3.699, 13.07], [0.643, 8.482, 5.789], [5.111, 9.277, 6.35], [0.287, 9.986, 6.348], [4.492, 8.036, 7.233], [2.027, 2.975, 5.688], [0.948, 0.635, 8.973], [1.867, 4.512, 7.649], [6.22, 7.885, 18.892], [8.453, 9.601, 23.029], [1.633, 7.451, 15.276], [4.572, 9.594, 24.515], [5.941, 2.494, 20.347], [10.03, 0.852, 20.381], [3.531, 4.482, 18.921], [8.705, 9.647, 20.9], [2.203, 6.116, 19.392], [10.362, 8.935, 16.792], [4.898, 7.84, 20.466], [0.618, 0.84, 24.126], [0.065, 0.762, 16.777], [7.338, 0.852, 22.746], [8.938, 0.23, 15.756], [5.113, 9.747, 13.262], [5.869, 0.847, 24.14], [7.408, 6.124, 19.186], [3.21, 6.085, 23.035], [3.466, 9.622, 20.854], [1.763, 9.587, 24.554], [8.704, 6.085, 20.919], [4.572, 6.089, 24.517], [3.483, 6.082, 20.952], [1.764, 6.084, 24.554], [6.445, 7.473, 14.839], [7.017, 6.101, 24.568], [1.767, 2.586, 24.553], [0.727, 2.572, 20.518], [4.622, 4.344, 22.552], [0.62, 7.838, 24.131], [4.618, 0.842, 22.554], [0.619, 4.337, 24.13], [2.205, 9.44, 19.193], [0.721, 9.631, 20.594], [4.575, 2.596, 24.509], [5.85, 1.753, 16.269], [4.618, 0.186, 16.968], [10.12, 7.814, 20.454], [8.928, 0.49, 18.656], [4.922, 0.793, 20.399], [3.495, 7.781, 19.024], [10.007, 4.364, 20.376], [9.865, 0.852, 22.542], [3.474, 2.542, 20.837], [9.869, 7.846, 22.547], [4.622, 7.837, 22.557], [9.822, 9.601, 24.5], [5.869, 4.347, 24.142], [8.455, 6.1, 23.035], [4.005, 2.178, 12.632], [7.34, 7.849, 22.749], [7.018, 2.598, 24.562], [7.015, 9.598, 24.559], [0.74, 6.066, 20.791], [4.963, 4.323, 20.388], [6.167, 4.561, 18.789], [2.091, 0.837, 22.738], [9.824, 6.095, 24.508], [8.774, 2.561, 20.784], [8.453, 2.601, 23.031], [3.208, 9.588, 23.036], [8.996, 8.18, 14.632], [7.503, 9.48, 19.216], [8.798, 4.644, 18.812], [9.867, 4.349, 22.546], [2.096, 7.836, 22.745], [7.34, 4.354, 22.751], [2.092, 4.337, 22.74], [0.97, 0.762, 18.613], [9.826, 2.597, 24.502], [5.871, 7.844, 24.144], [3.208, 2.589, 23.032], [6.094, 0.385, 18.525], [6.011, 6.112, 20.735], [7.613, 8.915, 16.853], [9.325, 2.437, 14.175], [2.222, 2.734, 19.041], [0.992, 4.504, 18.818], [2.393, 9.477, 17.072], [7.952, 5.71, 15.015], [5.163, 3.812, 14.449], [6.617, 8.839, 12.86], [5.071, 8.801, 16.596], [3.612, 0.688, 18.712], [1.037, 2.252, 15.546], [9.074, 5.343, 11.4], [10.197, 4.694, 15.188], [1.014, 10.117, 14.986], [1.412, 5.73, 13.93], [8.633, 2.201, 11.673], [10.311, 9.252, 12.629], [2.454, 1.262, 13.817], [7.456, 2.628, 18.258], [1.035, 7.752, 18.933], [6.82, 2.019, 13.755]]}, "structure_after_r2SCAN": {"cell_angstrom": [10.5, 10.5, 30.0], "elements": "Si O O O O Si O Si O O O O O O O O Si O O O O Si Si O Si Si Si Si O O O O O O O O O Si O O O Si Si O O O Si O Si Si Si Si O O Si O O O O O O O Si Si O O Si Si O Si O O Hf O O O Hf O O Hf O Hf Hf Hf O O O Hf Hf Hf O O O O O O O O O O O Hf O Hf Hf O O O Hf Hf O Hf O Hf O O O O O Hf Hf O O O O O Hf O O O O Hf Hf O Hf O O O O O O O Hf Hf O O O O Ce O O Ce O Ce O O O Ce O O Ce O Ac Ce Ac O O", "tags": "11111001100110100000000001110111011111111100100110011011011010110000000121211111112121121212121212212222112111111121222221222111221221112222122211111111111111111111111", "positions_angstrom": [[2.585, 9.564, 11.062], [7.208, 6.255, 16.729], [7.78, 5.223, 12.523], [2.697, 6.395, 12.332], [4.032, 10.228, 10.732], [8.188, 0.898, 7.081], [1.486, 5.811, 5.432], [5.367, 5.846, 10.904], [-0.215, 3.762, 11.417], [5.612, 6.841, 7.429], [10.018, 4.666, 8.692], [7.789, -0.144, 12.89], [9.374, 2.422, 16.495], [2.063, 1.444, 8.052], [6.057, 9.334, 20.343], [3.98, 1.221, 6.104], [5.26, 0.381, 6.674], [0.76, 6.857, 7.748], [5.217, 0.581, 8.275], [10.128, 4.132, 6.185], [8.543, 2.496, 7.408], [6.962, 6.324, 8.227], [1.515, 7.2, 6.342], [6.756, 0.891, 6.269], [4.861, 9.972, 9.383], [6.25, 7.684, 16.604], [10.087, 2.148, 11.2], [1.284, 8.692, 15.803], [9.312, 0.175, 6.107], [4.016, 6.141, 10.018], [2.298, 8.107, 10.444], [3.144, 1.195, 15.71], [3.102, 7.544, 6.555], [2.227, 9.616, 12.596], [2.569, 3.986, 13.295], [7.191, 3.724, 15.395], [6.302, 9.474, 10.005], [9.82, 2.942, 15.012], [1.534, 10.42, 10.233], [10.43, 1.731, 9.618], [6.567, 5.607, 9.7], [8.847, 8.896, 15.728], [1.259, 4.335, 6.146], [4.125, 8.691, 8.69], [1.418, 5.718, 10.066], [7.865, 5.227, 7.362], [2.407, 1.551, 6.422], [5.754, 7.126, 11.802], [6.067, 2.733, 14.763], [0.943, 5.465, 8.569], [9.067, 4.085, 7.441], [7.818, 9.167, 9.45], [8.683, 7.633, 18.759], [0.387, 9.993, 7.971], [2.646, 6.581, 10.756], [10.31, 6.624, 12.36], [1.448, 0.438, 5.726], [8.901, 8.916, 10.582], [4.956, 4.506, 11.752], [7.754, 7.709, 8.66], [0.405, 1.239, 12.245], [8.077, 10.421, 8.426], [7.915, 1.479, 12.871], [4.114, 3.61, 12.843], [0.643, 8.482, 5.789], [5.111, 9.277, 6.35], [0.287, 9.986, 6.348], [4.492, 8.036, 7.233], [2.027, 2.975, 5.688], [0.948, 0.635, 8.973], [1.867, 4.512, 7.649], [6.147, 7.629, 18.357], [8.473, 9.376, 22.705], [1.457, 7.322, 14.992], [4.592, 9.369, 24.192], [5.92, 2.299, 20.043], [10.049, 0.658, 20.063], [3.532, 4.273, 18.595], [8.709, 9.482, 20.559], [2.186, 5.878, 19.084], [10.272, 8.724, 16.562], [4.878, 7.61, 20.149], [0.638, 0.615, 23.802], [-0.103, 0.664, 16.491], [7.358, 0.627, 22.422], [8.905, -0.053, 15.329], [4.709, 10.076, 14.055], [5.89, 0.622, 23.816], [7.478, 5.873, 18.916], [3.23, 5.86, 22.711], [3.483, 9.383, 20.542], [1.783, 9.362, 24.23], [8.748, 5.86, 20.601], [4.592, 5.864, 24.193], [3.514, 5.845, 20.625], [1.785, 5.86, 24.23], [6.173, 7.308, 14.862], [7.038, 5.876, 24.244], [1.788, 2.361, 24.229], [0.76, 2.338, 20.175], [4.642, 4.12, 22.228], [0.641, 7.613, 23.807], [4.639, 0.617, 22.23], [0.64, 4.112, 23.806], [2.215, 9.213, 18.886], [0.724, 9.427, 20.251], [4.596, 2.372, 24.185], [5.795, 1.618, 15.899], [4.573, 0.085, 16.642], [10.13, 7.594, 20.143], [8.917, 0.311, 18.286], [4.909, 0.581, 20.095], [3.474, 7.535, 18.728], [10.048, 4.112, 20.067], [9.885, 0.627, 22.218], [3.474, 2.318, 20.496], [9.89, 7.621, 22.223], [4.643, 7.612, 22.233], [9.843, 9.376, 24.176], [5.889, 4.122, 23.818], [8.476, 5.876, 22.711], [3.868, 2.081, 12.418], [7.361, 7.624, 22.425], [7.038, 2.373, 24.238], [7.035, 9.373, 24.235], [0.762, 5.837, 20.489], [4.947, 4.14, 20.077], [6.132, 4.415, 18.472], [2.112, 0.612, 22.414], [9.844, 5.87, 24.184], [8.786, 2.331, 20.457], [8.474, 2.376, 22.707], [3.228, 9.363, 22.713], [8.793, 7.898, 14.463], [7.518, 9.325, 18.888], [8.806, 4.403, 18.526], [9.887, 4.124, 22.222], [2.116, 7.611, 22.421], [7.36, 4.129, 22.427], [2.112, 4.112, 22.416], [0.946, 0.578, 18.221], [9.846, 2.372, 24.178], [5.891, 7.62, 23.82], [3.228, 2.364, 22.708], [6.056, 0.222, 18.203], [6.052, 5.96, 20.416], [7.535, 8.797, 16.664], [8.956, 2.253, 13.844], [2.264, 2.493, 18.659], [0.99, 4.27, 18.481], [2.411, 9.175, 16.81], [7.749, 5.702, 14.714], [4.864, 3.733, 14.301], [5.931, 8.91, 13.198], [4.98, 8.69, 16.448], [3.589, 0.451, 18.447], [0.748, 2.146, 15.09], [9.11, 5.513, 11.095], [9.937, 4.545, 14.757], [0.982, 10.016, 14.871], [1.267, 5.599, 13.716], [8.456, 1.885, 11.37], [10.103, 9.284, 12.628], [2.428, 1.136, 13.779], [7.366, 2.443, 17.979], [1.01, 7.514, 18.616], [6.494, 2.089, 13.324]]}, "run_times": ["melt and quench of 2 cells with the learned potential PET-MAD, 64 runs (167 atoms): 2,176 to 5,663 s each on 4 vCPUs (AMD EPYC, Intel Xeon).", "r²SCAN relaxation, 126 runs (167 atoms): 623 to 8,731 s each on 16 vCPUs (AMD EPYC, Intel Xeon).", "HSE06 single point, 4 runs (167 atoms): 1,169 to 1,828 s each on 16 vCPUs (AMD EPYC, Intel Xeon).", "r²SCAN relaxation, with no result as it passed its time limit: 21,604 s on 16 vCPUs (Intel Xeon)."]}